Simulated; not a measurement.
{"formula": "In3SbSe2", "space_group": "I4/mmm", "property": "optical response and colour of a metal", "method": {"name": "r²SCAN+rVV10", "program": "dft", "known_error": "In our tests on 21 metals, its reflectance near 633 nm missed the measured one by 4 percentage points in the median, but by 19 to 28 in copper, TiN and AuAl₂, and in an earlier test by 38 in VN."}, "notes": ["The spectrum is that of independent particles, without local fields or spin–orbit coupling. The free electrons' damping isn't calculated, but taken as 0.1 eV. The transitions between bands are smeared by 0.1 eV, and their lifetimes, which would smooth peaks and dips, are left out.", "A reflectance is a flat surface's at normal incidence, and the colour is that of its mirror reflection in daylight. They and ε are means over polarisations. The film is free-standing and has that mean ε, and the sunlight is AM1.5G. The sphere is far smaller than the wavelength, and a value for a range is a mean over photon energy. The dip is the lowest clear local minimum from 390 to 750 nm, and its place is only rough.", "The lowest plasmon is taken as the first energy at which ε₁ rises through zero with an ε₂ under 2, or under 5 if that zero is sharp. The strongest peak of energy loss can lie far higher. Over 8 eV ε₁ often grazes zero, so the plasmon can be many eV wide, and another zero could have counted. Its energy hasn't been tested against measurement."], "structure": {"cell": {"a": 4.192, "c": 17.539}, "sites": [["In", "2a", 0, 0, 0], ["In", "4e", 0, 0, 0.3307], ["Sb", "2b", 0, 0, 0.5], ["Se", "4e", 0, 0, 0.1721]], "relaxed_in": "r²SCAN+rVV10", "starting_structure": "a calculated one from the Alexandria database"}, "values": {"unscreened_plasma_energy_of_free_electrons_eV": 5.53, "least_unscreened_plasma_energy_over_polarisations_eV": 4.51, "polarisation_of_plasmon_and_onset": "across c", "lowest_plasmon_eV": 14.36, "interband_onset_eV": null, "reflectance_percent": {"450 nm": 52, "550 nm": 45, "633 nm": 39, "650 nm": 39}, "permittivity_at_633_nm": {"ε1": 6.2, "ε2": 12}, "dip_in_reflectance": {"wavelength_nm": 650, "reflectance_percent": 39}, "interband_ε2": {"0.5 eV": 13, "0.75 eV": 14, "1 eV": 16, "1.25 eV": 14, "1.5 eV": 10, "2 eV": 12, "3 eV": 17, "5 eV": 7.2}, "colour_CIELAB": {"L*": 73, "a*": -2, "b*": -7, "C*": 7}, "sunlight_absorbed_by_an_opaque_piece_percent": 45, "daylight_through_a_10_nm_film_percent": 28, "width_of_hyperbolic_range_eV": 0.0, "absorption_of_a_small_sphere_in_water_um2_per_um3": {"400 to 700 nm": 13, "700 to 1350 nm": 9.7}, "mean_interband_ε2_from_800_to_2500_nm": 14}, "ground_state": {"method": "r²SCAN+rVV10", "program": "dft", "energy_above_hull_meV_per_atom": 64, "magnetic_order": "none"}, "notes_on_the_results": {"notes": ["The free electrons' plasma energy is 5.53 eV (6.0 across c and 4.5 along c). The plasmon is given for light polarised across c, where the crystal conducts best. That polarisation's ε₁ first rises through zero at 1.44 eV, but with an ε₂ of 8.4 that is too damped to count as a plasmon. The lowest zero that is sharp, or has little loss, is the plasmon at 14.36 eV.", "Up to 8 eV, the mean ε₂ of the transitions between bands has local peaks of 17 at 1.0 eV, 19 at 2.6 eV and 4.7 at 7.2 eV. For light polarised across c, the ε₂ of the transitions between bands is already over 1 at 0.3 eV, the lowest energy that is looked at, so no onset is given. A clear window, in which it stays under 1 just above the plasmon, is looked for only where the plasmon lies under 5 eV.", "At 633 nm, depending on the polarisation, it reflects 38% across c and 41% along c, a contrast of 3 points.", "Between 0.5 and 5 eV, a small sphere of it in water absorbs with its most prominent peak at 1.31 eV, where its cross-section for each volume is 17 μm² per μm³ and ε is −4.1 + 6.2i for the polarisation that absorbs most. By 5 eV that cross-section has risen further, to 74. The sphere's plasmon needs ε₁ near −3.5 and a small ε₂.", "From 0.76 eV to 1.10 eV, ε₁ is negative for one polarisation and positive for another, and that is the widest of several such stretches. But to count as hyperbolic it has to be larger in size than ε₂ in both, and no such range is 0.05 eV wide. Within that stretch it comes nearest at 0.95 eV, where ε is −28 + 11i across c and 7.4 + 37i along c."]}, "run_times": {"this_property": ["r²SCAN+rVV10 single point with independent-particle optics (6 atoms, 512 k-points, 43 empty bands): 11 min on 4 vCPUs (AMD EPYC)."]}}